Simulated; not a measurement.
{"formula": "Ag4Au3In2", "space_group": "P-1", "property": "electric field gradients and quadrupole couplings", "method": {"name": "r²SCAN", "program": "dft", "known_error": "These runs use's own PAW data, which differ from the ground state's."}, "notes": ["The gradients are for atoms at rest. Vzz is the tensor's principal value of largest size. A coupling is the size of eQVzz/h, for the isotope's tabulated quadrupole moment Q (Stone, IAEA, INDC(NDS)-0833, 2021). A site's number counts its element's sites in the structure's order.", "Spin–orbit coupling is left out, which can move the gradients at and beside Au and In. In our tests it moved some heavy elements' by next to nothing, and Bi's in Bi₂Se₃ by over half."], "caution": "Some of these results are doubtful; see the notes after them.", "values": {"sites": {"Ag1": {"Vzz_1e21_V_per_m2": 1.44, "asymmetry": 0.34}, "Ag2": {"Vzz_1e21_V_per_m2": 1.0, "asymmetry": 0.99}, "Au1": {"Vzz_1e21_V_per_m2": 4.98, "asymmetry": 0.98, "isotope": "197Au", "quadrupole_coupling_size_MHz": 65.9, "highest_NQR_line_MHz": 37.9}, "Au2": {"Vzz_1e21_V_per_m2": -3.34, "asymmetry": 0.05, "Vzz_axis": "at 73° to its shortest bond (to In)", "isotope": "197Au", "quadrupole_coupling_size_MHz": 44.2, "highest_NQR_line_MHz": 22.1}, "In": {"Vzz_1e21_V_per_m2": 2.62, "asymmetry": 0.58, "isotope": "115In", "quadrupole_coupling_size_MHz": 48.8, "highest_NQR_line_MHz": 7.92}}}, "structure": {"cell": {"a": 5.092, "b": 5.092, "c": 7.775, "alpha": 87.9, "beta": 71.17, "gamma": 60.67}, "sites": [["Ag", "2i", 0.3308, 0.3304, 0.9995], ["Ag", "2i", 0.4526, 0.0995, 0.3301], ["Au", "1a", 0, 0, 0], ["Au", "2i", 0.2148, 0.5654, 0.6673], ["In", "2i", 0.1225, 0.7614, 0.3242]], "relaxed_in": "r²SCAN", "starting_structure": "a calculated one from the Alexandria database"}, "ground_state": {"method": "r²SCAN", "program": "dft", "energy_above_hull_meV_per_atom": 36, "magnetic_order": "none"}, "notes_on_the_results": {"notes": ["At Au1, a coarser mesh of k-points changes the gradient by 9%.", "At Au2, a coarser mesh of k-points changes the gradient by 10%.", "By Löwdin's projections in the DFT code, Au1's d orbitals hold 9.77 electrons, and dxy + dx²−y² − (dxz + dyz)/2 − dz² is +0.05, with z along the axis of Vzz; Au2's d orbitals hold 9.73 electrons, and dxy + dx²−y² − (dxz + dyz)/2 − dz² is −0.02, with z along the axis of Vzz. These counts move charge from anions to cations, so they compare only between sites with like neighbours, and to about 0.03 electron. A positive imbalance makes Vzz more positive, but uneven p orbitals, which aren't counted, often outweigh it.", "The gradient at Au1 and Au2 is less sure than the known error says. Those of linear gold(I) were 11 to 38% too small, and those of square-planar gold(III) up to 1.9 mm/s off, most of all where the measured one is near zero.", "At Ag1, Ag2 and In, a coarser mesh of k-points may change the gradient by up to a quarter, or by 0.04 × 10²¹ V/m² where it is small.", "Where the asymmetry is near 1, Vzz's sign and axis say little.", "The remaining notes are on the crystal's structure and ground state.", "Another structure of this formula, one from Alexandria in space group C2/m, lies 8 meV per atom below the crystal."]}, "run_times": {"this_property": ["r²SCAN single point with electric field gradients (9 atoms, 2,560 k-points): 2.8 min on 16 vCPUs (Intel Xeon).", "r²SCAN single point with electric field gradients on a coarser k-mesh as a check (9 atoms, 1,232 k-points): 73 s on 16 vCPUs (Intel Xeon).", "r²SCAN single point (9 atoms, 600 k-points): 38 s on 16 vCPUs (Intel Xeon).", "Together these used 74 vCPU-minutes."]}}